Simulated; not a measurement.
{"step": "NiCl2* + SiCl3* → NiCl* + SiCl4*", "face": "NiSi₂(111)", "about": "Part of a network of reactions for the thermal atomic layer deposition of NiSi2 on itself. The slab was cut from the crystal at rev-vdW-DF2's lattice (a = 5.437 Å), and is 10.9 Å thick, with its lowest 50% of atoms held and Si outermost. In rev-vdW-DF2 it had the lowest surface energy of 18 endings of 9 low-index faces that aren't polar, each in its smallest cell, at chemical potentials midway between those of the film's equilibria with its two neighbouring solids. In rev-vdW-DF2's tests of this slab with Cl, CO and an adatom, a finer k-mesh than the energies' moved an energy of adsorption by up to 0.02 eV (2.5%), a wider cell (where the site was the same) by 0.009 eV (1.1%), and more held layers by 0.01 eV (1.2%), where the percentages are of those energies' mean size.", "method": "Plane-wave PAW DFT in our DFT code. rev-vdW-DF2 made the structures and vibrations, from starts that learned potentials proposed, and r²SCAN+rVV10, optB88-vdW and RPBE are single points on those structures. optB88-vdW is close kin to rev-vdW-DF2, so their agreement shows little, and RPBE has no dispersion, so it binds large fragments too weakly. A star marks what is adsorbed. Each fragment is alone in its cell on a clean face, where a film that grows is crowded and rough. Energies are electronic, with no zero-point energy unless they say so. The slab is Ni36Si72, with its lowest 54 atoms held, in a cell of 1.15 nm² by 27.5 Å, with a dipole correction. Its k-mesh is 2×2 shifted for structures and 3×3 shifted for energies, which are extrapolated from a Gaussian smearing of 0.2 eV. Each energy had a search for lower electronic states. rev-vdW-DF2's also tested for a magnet, and the other methods have spin only where it found one. Wavenumbers are with the slab held still, so by the reduced mass the stretch of a bond to one of its atoms is too low, by up to about half where that atom is much the lighter. Reactants and products are each at their lowest found, and apart, from runs that aren't among those timed here. For a metal complex that any cycle doses, a whole silane, H2, O2, O3 and N2O, that is only among the forms in which it lands from the gas. Atoms count as bonded within 1.22 times the sum of their covalent radii plus 0.1 Å, and hollows of different stacking aren't told apart.", "search": "The learned potential PET-MAD began 36 scans and 80 guesses with the bonds half made, and refined the lowest. Another learned potential climbed from 32 copies of the lowest tops. DFT tried 1 of the lowest paths, and a lower one may exist. Moves between sites and conformers are taken to be faster than the step. One calculator jumped between all these structures, which is the likely cause of any warning on its trajectory's energy.", "known_errors": ["Against 15 barriers of small molecules on Ru, Rh, Ir and NiAl, derived from measurements (three are those of functionals that match molecular beams, one of them RPBE), the mean absolute error was 0.41 eV (46% of the mean size) in rev-vdW-DF2, 0.50 (55%) in r²SCAN+rVV10, 0.35 (39%) in optB88-vdW and 0.16 (18%) in RPBE. On average rev-vdW-DF2 put the 7 from the gas 0.56 eV (77%) too low, the 5 splittings on the surface 0.29 eV (31%) too low and the 3 recombinations 0.28 eV (22%) too high. In rev-vdW-DF2, 29 differences between them of over 0.2 eV (0.87 on average) were 58% off, and 86% had the right sign. So rev-vdW-DF2 missed our pass mark (0.2 eV and 25%, with differences under 50% off and 85% right in sign). RPBE met it. Trends between faces are barely tested. No measured case had a halogen, a precursor or a large ligand, or was on Mo or a silicide.", "In all 26 whole reactions that were checked against tabulated enthalpies (of metal halides, carbonyls and RuO₄), all four methods put the way from the gaseous precursor to the film too far uphill, by a mean 1.6 to 1.9 eV a molecule (47% to 57% of the mean size). Their spread doesn't show this error, and how it's shared among the steps is unknown.", "A random 162 steps were searched again on PET-MAD alone, about three times as hard and from another seed. In rev-vdW-DF2 its top was over 0.1 eV lower (about 14% of a typical barrier) in 24, and that much higher in 11. Only 10 of the lower ones were converged saddles that lead to the products, and those were at most 0.5 eV lower.", "As a test of the program alone, VASP made r²SCAN+rVV10 single points on the same structures for 1099 steps of smaller fragments without spin. Its barriers differed from our DFT code's by a mean 0.004 eV (0.6% of their mean size), and by at most 0.03."], "outcome": "On the lowest proposed path DFT couldn't converge this step's saddle, so the barrier is only an estimate, which may be too high or too low. The top is no stationary point: DFT relaxed it with its reacting coordinates held where PET-MAD's path was highest, and with springs on any other bond within the adsorbate that was about to part. ", "reaction_energy_eV": {"rev-vdW-DF2": 0.17, "r²SCAN+rVV10": 0.03, "optB88-vdW": 0.26, "RPBE": -0.17, "range": "0.43 eV, 273% of their mean size (0.23 eV without RPBE)", "signs": "differ, but only by RPBE's"}, "in_rev-vdW-DF2": {"apart": {"NiCl2*": "Ni to 1 Ni and 2 Si; Cl to 1 Si (×2)", "SiCl3*": "Si to 1 Si", "NiCl*": "Ni to 3 Ni and 4 Si; Cl to 1 Si", "SiCl4*": "no bond to the slab"}, "at_the_top": {"bonds_to_the_slab_Å": {"Ni1–Si(s)": [2.2, 2.28, 2.31, 2.33], "Ni1–Ni(s)": [2.53, 2.6, 2.62], "Cl2–Si(s)": [2.19], "Cl3–Si(s)": [2.29], "Si5–Si(s)": [2.4]}, "own_bonds_Å": {"Ni1–Cl2": 2.5, "Cl3–Si5": 2.3, "Cl4–Si5": 2.14, "Si5–Cl6": 2.08, "Si5–Cl7": 2.26}, "bader_charge_e": -1.69, "bader_charges_e": {"Ni1": -0.21, "Cl2": -0.64, "Cl3": -0.7, "Cl4": -0.69, "Si5": 1.93, "Cl6": -0.69, "Cl7": -0.7}, "work_function_eV": {"clean": 4.74, "with_it": 5.49}, "d_band_centre_of_the_bonded_atoms_when_clean_eV": -2.67, "largest_move_of_a_slab_atom_Å": 0.33, "wavenumbers_cm-1": "15 32 41 67 76 82 92 106 135 177 183 195 198 209 220 237 260 274 321 440 520"}}, "notes": ["SiCl4* is taken as it lands from the gas, with no full bond from its Si to the slab. A form with one may be much lower, and may be the one in which it lands on another face.", "Past the top further bonds part, to give NiCl* + SiCl3* + Cl*, so the path doesn't end at the equation's products, and any backward rate follows only from detailed balance."], "notes_on_the_results": {"doubts": ["The minimum just before the top, with the reactants side by side, lies 0.10 eV below them apart, so the barrier from there is that much higher."]}, "run_times": ["a search for a fragment's poses with the learned potential PET-MAD (111 atoms): 668 s on 16 vCPUs (AMD EPYC).", "a search for a step's saddles with the learned potential PET-MAD (115 atoms): 4,908 s on 16 vCPUs (AMD EPYC).", "rev-vdW-DF2 search for a saddle and its ends in our DFT code, with the learned potential PET-MAD choosing the steps (115 atoms): 3,920 s on 16 vCPUs (Intel Xeon).", "rev-vdW-DF2 relaxation of a slab in our DFT code (108 atoms): 33 s on 16 vCPUs (AMD EPYC).", "rev-vdW-DF2 single point on a slab in our DFT code, with a search for lower electronic states, 3 runs (108 to 115 atoms): 26 to 424 s each on 16 vCPUs (AMD EPYC).", "r²SCAN+rVV10 single point on a slab in our DFT code, with a search for lower electronic states, 2 runs (108 to 115 atoms): 128 to 381 s each on 16 vCPUs (AMD EPYC).", "optB88-vdW single point on a slab in our DFT code, with a search for lower electronic states, 2 runs (108 to 115 atoms): 47 to 227 s each on 16 vCPUs (AMD EPYC, Intel Xeon).", "RPBE single point on a slab in our DFT code, with a search for lower electronic states, 2 runs (108 to 115 atoms): 43 to 45 s each on 16 vCPUs (AMD EPYC).", "searches for saddles and their ends with a learned potential, and not DFT (115 atoms): 26 s on one shared H100.", "rev-vdW-DF2 force constants of an adsorbate by finite differences in our DFT code, 2 runs (115 atoms): 299 to 529 s each on 16 vCPUs (AMD EPYC, Intel Xeon)."]}